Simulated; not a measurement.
{"material": "Si₀.₈₄₃₇₅Ge₀.₁₅₆₂₅/Si₀.₈₇₅Ge₀.₀₃₁₂₅Sn₀.₀₉₃₇₅ on Si(001)", "family": "junctions of silicon, germanium and tin", "design": {"substrate": "Si", "face": "001", "first": "Si0.84375Ge0.15625", "second": "Si0.875Ge0.03125Sn0.09375"}, "junction": "Si₀.₈₄₃₇₅Ge₀.₁₅₆₂₅/Si₀.₈₇₅Ge₀.₀₃₁₂₅Sn₀.₀₉₃₇₅ on Si(001)", "substrate": "Si", "face": "001", "method": "VASP. Each layer is strained to the substrate's lattice and relaxed in r²SCAN+rVV10. Its band edges are HSE06's, plus the shift that spin–orbit coupling gives the valence edge in r²SCAN. A superlattice of the two, relaxed in r²SCAN, lines them up. An alloy's conduction edge is the centre of its lowest unfolded valley. Its valence edge comes from the centre of its cell's three top levels, split again by the standard three-band formula, with its parents' calculated splitting under this strain and the cell's own strength of spin–orbit coupling.", "check_against_measurements": {"summary": "Against 19 measured junctions on (001), the barrier for holes missed by 0.10 eV on average, which passed narrowly. Most were measured by only one laboratory each, 17 have pure silicon as one side, and only three differ in tin, by up to 10%. The four barriers for electrons all join silicon to alloys with at most 35% germanium, so those in germanium-rich or tin alloys are unchecked, as are junctions of germanium with its tin alloys, the (110) face and the gaps.", "properties": {"barrier for holes": {"bar": "met", "least_change_taken_as_resolved": "0.2 eV"}, "barrier for electrons": {"bar": "missed, with only four measured junctions against the six needed, though those were 0.05 eV off on average", "least_change_taken_as_resolved": "0.2 eV"}}}, "limits": "The atoms are at rest and the interfaces abrupt. Each layer is taken as coherent and uniform, whether or not it could be grown so. This method's gaps are mostly too small, by up to about 0.3 eV in cubic III–V compounds, 0.5 in cubic II–VI ones and 0.9 in ZnO, so it can close a narrow gap that is really open. Against the centre of the top levels in cells of 256 atoms, in r²SCAN without spin–orbit coupling, an alloy's valence edge was mostly within 0.04 eV, but up to 0.12 too low in alloys of very unlike anions, whose highest, partly localised level lay up to 0.18 above it. The small cell also mixes the valleys, so the conduction edge can lie 0.3 eV above the cell's lowest level, and is then uncertain by about 0.1.", "definition": "A barrier is the step in energy that a carrier meets in passing from the first layer into the second, as the mean of the superlattice's two interfaces. For electrons it is the second layer's conduction edge less the first's, and for holes the first layer's valence edge less the second's.", "barriers_eV": {"HSE06": {"electrons": -0.061, "holes": -0.231}, "HSE06 with spin–orbit coupling": {"electrons": -0.061, "holes": -0.262}}, "alignment_as_calculated": "of type I, with both carriers in the second layer, though its smaller barrier is near enough to zero for the method's error to change the type", "first_layer": {"material": "Si0.84375Ge0.15625", "cell": "one special quasirandom structure of 32 atoms", "unstrained_a_by_Vegards_law_A": 5.466, "mean_strain_in_plane_percent": -0.62, "strain_along_growth_axis_percent": 0.35, "mean_tensile_stress_in_plane_GPa": -0.9, "mean_bond_lengths_A": {"Ge–Ge": 2.426, "Si–Ge": 2.383, "Si–Si": 2.349}, "band_gap_eV": {"HSE06": 1.032, "HSE06 with spin–orbit coupling": 1.001}, "HSE06_valleys_above_conduction_edge_eV": {"Δ": [0.0, 0.0, 0.09], "X": [0.11, 0.08, 0.19], "L": [0.95, 0.95, 0.95, 0.96], "Γ": [2.14]}, "splitting_of_top_two_valence_bands_from_its_parents_under_this_strain_eV": 0.038, "small_cells_own_highest_level_above_the_valence_edge_eV": -0.001, "structure_before_relaxing": {"cell_A": [[7.682, 0.0, 0.0], [0.0, 7.682, 0.0], [0.0, 0.0, 10.996]], "symbols": ["Si", "Si", "Si", "Si", "Si", "Si", "Si", "Si", "Si", "Si", "Si", "Ge", "Si", "Si", "Si", "Ge", "Ge", "Si", "Si", "Si", "Si", "Si", "Si", "Si", "Si", "Ge", "Si", "Si", "Si", "Si", "Si", "Ge"], "positions_A": [[0.0, 0.0, 0.687], [1.92, 0.0, 2.062], [1.92, 1.92, 3.436], [0.0, 1.92, 4.811], [0.0, 0.0, 6.185], [1.92, 0.0, 7.56], [1.92, 1.92, 8.934], [0.0, 1.92, 10.309], [0.0, 3.841, 0.687], [1.92, 3.841, 2.062], [1.92, 5.762, 3.436], [0.0, 5.762, 4.811], [0.0, 3.841, 6.185], [1.92, 3.841, 7.56], [1.92, 5.762, 8.934], [0.0, 5.762, 10.309], [3.841, 0.0, 0.687], [5.762, 0.0, 2.062], [5.762, 1.92, 3.436], [3.841, 1.92, 4.811], [3.841, 0.0, 6.185], [5.762, 0.0, 7.56], [5.762, 1.92, 8.934], [3.841, 1.92, 10.309], [3.841, 3.841, 0.687], [5.762, 3.841, 2.062], [5.762, 5.762, 3.436], [3.841, 5.762, 4.811], [3.841, 3.841, 6.185], [5.762, 3.841, 7.56], [5.762, 5.762, 8.934], [3.841, 5.762, 10.309]]}, "structure_after_relaxing": {"cell_A": [[7.682, 0.0, 0.0], [0.0, 7.682, 0.0], [0.0, 0.0, 10.97]], "symbols": ["Si", "Si", "Si", "Si", "Si", "Si", "Si", "Si", "Si", "Si", "Si", "Ge", "Si", "Si", "Si", "Ge", "Ge", "Si", "Si", "Si", "Si", "Si", "Si", "Si", "Si", "Ge", "Si", "Si", "Si", "Si", "Si", "Ge"], "positions_A": [[0.001, 0.024, 0.706], [1.9, 0.01, 2.082], [1.917, 1.923, 3.443], [0.004, 1.92, 4.811], [0.003, 0.027, 6.191], [1.924, 0.011, 7.537], [1.92, 1.921, 8.91], [0.004, 1.917, 10.282], [0.024, 3.817, 0.685], [1.923, 3.829, 2.06], [1.94, 5.758, 3.412], [0.003, 5.761, 4.809], [-0.0, 3.814, 6.185], [1.92, 3.83, 7.531], [1.916, 5.762, 8.864], [0.004, 5.765, 10.28], [3.841, 0.029, 0.702], [5.783, 0.011, 2.083], [5.765, 1.901, 3.464], [3.837, 1.917, 4.804], [3.837, 0.004, 6.17], [5.758, 0.011, 7.538], [5.762, 1.925, 8.916], [3.837, 1.94, 10.26], [3.817, 3.813, 0.679], [5.758, 3.831, 2.061], [5.741, 5.782, 3.433], [3.837, 5.765, 4.802], [3.841, 3.837, 6.164], [5.761, 3.83, 7.532], [5.766, 5.758, 8.869], [3.838, 5.74, 10.258]]}}, "second_layer": {"material": "Si0.875Ge0.03125Sn0.09375", "cell": "one special quasirandom structure of 32 atoms", "unstrained_a_by_Vegards_law_A": 5.542, "mean_strain_in_plane_percent": -1.98, "strain_along_growth_axis_percent": 1.4, "mean_tensile_stress_in_plane_GPa": -3.4, "mean_bond_lengths_A": {"Si–Ge": 2.387, "Si–Si": 2.349, "Si–Sn": 2.509, "Sn–Sn": 2.675}, "band_gap_eV": {"HSE06": 0.739, "HSE06 with spin–orbit coupling": 0.678}, "HSE06_valleys_above_conduction_edge_eV": {"Δ": [0.0, 0.0, 0.23], "X": [0.08, 0.11, 0.28], "L": [0.98, 0.94, 0.98, 0.98], "Γ": [1.97]}, "splitting_of_top_two_valence_bands_from_its_parents_under_this_strain_eV": 0.092, "small_cells_own_highest_level_above_the_valence_edge_eV": 0.074, "structure_before_relaxing": {"cell_A": [[7.682, 0.0, 0.0], [0.0, 7.682, 0.0], [0.0, 0.0, 11.295]], "symbols": ["Si", "Si", "Si", "Si", "Si", "Si", "Si", "Si", "Si", "Si", "Si", "Si", "Si", "Si", "Si", "Si", "Ge", "Si", "Si", "Si", "Sn", "Si", "Si", "Si", "Si", "Si", "Si", "Si", "Si", "Sn", "Sn", "Si"], "positions_A": [[0.0, 0.0, 0.706], [1.92, 0.0, 2.118], [1.92, 1.92, 3.53], [0.0, 1.92, 4.942], [0.0, 0.0, 6.353], [1.92, 0.0, 7.765], [1.92, 1.92, 9.177], [0.0, 1.92, 10.589], [0.0, 3.841, 0.706], [1.92, 3.841, 2.118], [1.92, 5.762, 3.53], [0.0, 5.762, 4.942], [0.0, 3.841, 6.353], [1.92, 3.841, 7.765], [1.92, 5.762, 9.177], [0.0, 5.762, 10.589], [3.841, 0.0, 0.706], [5.762, 0.0, 2.118], [5.762, 1.92, 3.53], [3.841, 1.92, 4.942], [3.841, 0.0, 6.353], [5.762, 0.0, 7.765], [5.762, 1.92, 9.177], [3.841, 1.92, 10.589], [3.841, 3.841, 0.706], [5.762, 3.841, 2.118], [5.762, 5.762, 3.53], [3.841, 5.762, 4.942], [3.841, 3.841, 6.353], [5.762, 3.841, 7.765], [5.762, 5.762, 9.177], [3.841, 5.762, 10.589]]}, "structure_after_relaxing": {"cell_A": [[7.682, 0.0, 0.0], [0.0, 7.682, 0.0], [0.0, 0.0, 11.239]], "symbols": ["Si", "Si", "Si", "Si", "Si", "Si", "Si", "Si", "Si", "Si", "Si", "Si", "Si", "Si", "Si", "Si", "Ge", "Si", "Si", "Si", "Sn", "Si", "Si", "Si", "Si", "Si", "Si", "Si", "Si", "Sn", "Sn", "Si"], "positions_A": [[0.032, 0.017, 0.752], [1.89, 0.017, 2.146], [1.897, 1.918, 3.463], [0.041, 1.911, 4.874], [0.036, 0.025, 6.309], [1.814, -0.004, 7.84], [1.9, 1.941, 9.15], [0.026, 1.925, 10.59], [0.021, 3.817, 0.739], [1.901, 3.818, 2.112], [1.894, 5.763, 3.459], [0.021, 5.784, 4.895], [0.132, 3.834, 6.192], [1.909, 3.838, 7.712], [1.894, 5.733, 9.16], [0.137, 5.75, 10.694], [3.802, 0.015, 0.754], [5.784, -0.002, 2.126], [5.787, 1.94, 3.487], [3.807, 2.006, 4.761], [3.829, 0.017, 6.312], [5.892, 0.123, 7.741], [5.787, 1.855, 9.255], [3.821, 1.923, 10.543], [3.819, 3.815, 0.734], [5.781, 3.839, 2.083], [5.785, 5.74, 3.487], [3.82, 5.681, 4.781], [3.69, 3.831, 6.175], [5.748, 3.737, 7.597], [5.782, 5.835, 9.256], [3.703, 5.743, 10.643]]}}, "superlattice_before_relaxing": {"cell_A": [[7.682, 0.0, 0.0], [0.0, 7.682, 0.0], [0.0, 0.0, 33.313]], "symbols": ["Si", "Si", "Si", "Si", "Si", "Si", "Si", "Si", "Si", "Si", "Si", "Ge", "Si", "Si", "Si", "Ge", "Ge", "Si", "Si", "Si", "Si", "Si", "Si", "Si", "Si", "Ge", "Si", "Si", "Si", "Si", "Si", "Ge", "Si", "Si", "Si", "Si", "Si", "Si", "Si", "Ge", "Ge", "Si", "Si", "Si", "Si", "Ge", "Si", "Si", "Si", "Si", "Si", "Si", "Si", "Si", "Si", "Si", "Si", "Si", "Si", "Si", "Si", "Si", "Si", "Si", "Ge", "Si", "Si", "Si", "Sn", "Si", "Si", "Si", "Si", "Si", "Si", "Si", "Si", "Sn", "Sn", "Si", "Si", "Si", "Si", "Si", "Si", "Si", "Si", "Si", "Ge", "Si", "Si", "Si", "Si", "Si", "Si", "Si"], "positions_A": [[0.001, 0.024, 0.706], [1.9, 0.01, 2.082], [1.917, 1.923, 3.443], [0.004, 1.92, 4.811], [0.003, 0.027, 6.191], [1.924, 0.011, 7.537], [1.92, 1.921, 8.91], [0.004, 1.917, 10.282], [0.024, 3.817, 0.685], [1.923, 3.829, 2.06], [1.94, 5.758, 3.412], [0.003, 5.761, 4.809], [7.682, 3.814, 6.185], [1.92, 3.83, 7.531], [1.916, 5.762, 8.864], [0.004, 5.765, 10.28], [3.841, 0.029, 0.702], [5.783, 0.011, 2.083], [5.765, 1.901, 3.464], [3.837, 1.917, 4.804], [3.837, 0.004, 6.17], [5.758, 0.011, 7.538], [5.762, 1.925, 8.916], [3.837, 1.94, 10.26], [3.817, 3.813, 0.679], [5.758, 3.831, 2.061], [5.741, 5.782, 3.433], [3.837, 5.765, 4.802], [3.841, 3.837, 6.164], [5.761, 3.83, 7.532], [5.766, 5.758, 8.869], [3.838, 5.74, 10.258], [0.001, 0.024, 11.677], [1.9, 0.01, 13.052], [1.917, 1.923, 14.413], [0.004, 1.92, 15.781], [0.024, 3.817, 11.655], [1.923, 3.829, 13.03], [1.94, 5.758, 14.382], [0.003, 5.761, 15.78], [3.841, 0.029, 11.672], [5.783, 0.011, 13.053], [5.765, 1.901, 14.434], [3.837, 1.917, 15.774], [3.817, 3.813, 11.649], [5.758, 3.831, 13.031], [5.741, 5.782, 14.403], [3.837, 5.765, 15.773], [0.032, 0.017, 17.207], [1.89, 0.017, 18.601], [1.897, 1.918, 19.918], [0.041, 1.911, 21.329], [0.036, 0.025, 22.765], [1.814, 7.678, 24.295], [1.9, 1.941, 25.605], [0.026, 1.925, 27.045], [0.021, 3.817, 17.194], [1.901, 3.818, 18.567], [1.894, 5.763, 19.914], [0.021, 5.784, 21.351], [0.132, 3.834, 22.648], [1.909, 3.838, 24.167], [1.894, 5.733, 25.616], [0.137, 5.75, 27.149], [3.802, 0.015, 17.209], [5.784, 7.68, 18.581], [5.787, 1.94, 19.942], [3.807, 2.006, 21.217], [3.829, 0.017, 22.767], [5.892, 0.123, 24.197], [5.787, 1.855, 25.71], [3.821, 1.923, 26.998], [3.819, 3.815, 17.189], [5.781, 3.839, 18.538], [5.785, 5.74, 19.942], [3.82, 5.681, 21.237], [3.69, 3.831, 22.63], [5.748, 3.737, 24.052], [5.782, 5.835, 25.711], [3.703, 5.743, 27.099], [0.032, 0.017, 28.446], [1.89, 0.017, 29.84], [1.897, 1.918, 31.157], [0.041, 1.911, 32.568], [0.021, 3.817, 28.433], [1.901, 3.818, 29.806], [1.894, 5.763, 31.153], [0.021, 5.784, 32.589], [3.802, 0.015, 28.448], [5.784, 7.68, 29.82], [5.787, 1.94, 31.181], [3.807, 2.006, 32.455], [3.819, 3.815, 28.428], [5.781, 3.839, 29.777], [5.785, 5.74, 31.181], [3.82, 5.681, 32.475]]}, "superlattice_after_relaxing": {"cell_A": [[7.682, 0.0, 0.0], [0.0, 7.682, 0.0], [0.0, 0.0, 33.313]], "symbols": ["Si", "Si", "Si", "Si", "Si", "Si", "Si", "Si", "Si", "Si", "Si", "Ge", "Si", "Si", "Si", "Ge", "Ge", "Si", "Si", "Si", "Si", "Si", "Si", "Si", "Si", "Ge", "Si", "Si", "Si", "Si", "Si", "Ge", "Si", "Si", "Si", "Si", "Si", "Si", "Si", "Ge", "Ge", "Si", "Si", "Si", "Si", "Ge", "Si", "Si", "Si", "Si", "Si", "Si", "Si", "Si", "Si", "Si", "Si", "Si", "Si", "Si", "Si", "Si", "Si", "Si", "Ge", "Si", "Si", "Si", "Sn", "Si", "Si", "Si", "Si", "Si", "Si", "Si", "Si", "Sn", "Sn", "Si", "Si", "Si", "Si", "Si", "Si", "Si", "Si", "Si", "Ge", "Si", "Si", "Si", "Si", "Si", "Si", "Si"], "positions_A": [[-0.006, -0.01, 0.647], [1.901, -0.001, 2.027], [1.919, 1.921, 3.39], [0.005, 1.92, 4.769], [0.004, 0.03, 6.163], [1.924, 0.014, 7.516], [1.919, 1.92, 8.896], [0.004, 1.916, 10.275], [0.014, 3.844, 0.639], [1.927, 3.838, 2.008], [1.942, 5.757, 3.378], [0.006, 5.761, 4.782], [7.683, 3.81, 6.157], [1.92, 3.829, 7.511], [1.915, 5.763, 8.847], [0.004, 5.768, 10.273], [3.849, -0.004, 0.642], [5.783, -0.004, 2.043], [5.764, 1.898, 3.418], [3.836, 1.915, 4.765], [3.836, 0.007, 6.144], [5.758, 0.013, 7.516], [5.762, 1.924, 8.902], [3.836, 1.942, 10.252], [3.827, 3.839, 0.618], [5.755, 3.842, 2.026], [5.74, 5.781, 3.412], [3.835, 5.765, 4.779], [3.84, 3.833, 6.137], [5.762, 3.829, 7.51], [5.766, 5.759, 8.853], [3.836, 5.741, 10.249], [0.001, 0.027, 11.682], [1.903, 0.014, 13.066], [1.916, 1.926, 14.44], [-0.004, 1.918, 15.813], [0.025, 3.816, 11.649], [1.918, 3.828, 13.039], [1.939, 5.757, 14.398], [-0.007, 5.769, 15.79], [3.839, 0.033, 11.671], [5.778, 0.016, 13.06], [5.764, 1.907, 14.449], [3.843, 1.947, 15.801], [3.814, 3.813, 11.649], [5.762, 3.829, 13.028], [5.741, 5.778, 14.401], [3.846, 5.739, 15.779], [-0.016, 0.019, 17.2], [1.896, -0.007, 18.54], [1.897, 1.918, 19.86], [0.058, 1.911, 21.318], [0.041, 0.031, 22.772], [1.811, 7.678, 24.313], [1.898, 1.942, 25.623], [0.032, 1.928, 27.077], [-0.008, 3.827, 17.169], [1.896, 3.855, 18.528], [1.891, 5.773, 19.909], [0.026, 5.788, 21.361], [0.139, 3.831, 22.651], [1.907, 3.838, 24.181], [1.89, 5.73, 25.636], [0.144, 5.742, 27.188], [3.853, -0.005, 17.182], [5.782, 7.686, 18.614], [5.784, 1.947, 19.963], [3.787, 2.007, 21.209], [3.824, 0.021, 22.776], [5.895, 0.125, 24.21], [5.792, 1.855, 25.731], [3.818, 1.919, 27.014], [3.848, 3.851, 17.189], [5.786, 3.843, 18.557], [5.788, 5.741, 19.963], [3.814, 5.683, 21.243], [3.682, 3.828, 22.635], [5.75, 3.735, 24.06], [5.787, 5.833, 25.735], [3.698, 5.744, 27.12], [0.049, 0.017, 28.48], [1.893, 0.025, 29.911], [1.915, 1.925, 31.264], [-0.014, 1.922, 32.602], [0.029, 3.811, 28.49], [1.927, 3.803, 29.862], [1.916, 5.747, 31.208], [-0.003, 5.753, 32.579], [3.787, 0.017, 28.477], [5.784, 7.677, 29.819], [5.768, 1.921, 31.19], [3.856, 1.935, 32.568], [3.814, 3.809, 28.443], [5.757, 3.835, 29.805], [5.766, 5.751, 31.187], [3.844, 5.741, 32.555]]}, "run_times": ["r²SCAN+rVV10 relaxation of a strained layer in VASP, 2 runs (32 atoms): 696 to 905 s each on 16 vCPUs (AMD EPYC).", "r²SCAN and HSE06 levels of a strained layer in VASP, 2 runs (32 atoms): 671 to 755 s each on 16 vCPUs (AMD EPYC, Intel Xeon).", "r²SCAN levels of a strained layer, without and with spin–orbit coupling, in VASP, 2 runs (32 atoms): 238 to 309 s each on 16 vCPUs (AMD EPYC, Intel Xeon).", "r²SCAN relaxation of the superlattice in VASP (96 atoms): 849 s on 60 vCPUs (Intel Xeon)."]}